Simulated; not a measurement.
{"formula": "MnPt6In", "space_group": "Fm-3m", "property": "orbital make-up of the electronic states", "method": {"name": "r²SCAN, with Löwdin's projections of the states", "program": "our DFT code", "known_error": "In our tests on 61 crystals, our DFT code and VASP agreed within 0.05 eV on a centre and 1 point on a share nine times in ten, but another choice of orbitals often changes a share by 10 to 60% of itself, and typically moves a centre by 0.1 eV, or by 0.3 for an early metal's d and 0.7 for a metal's p."}, "notes": ["Our DFT code projects the states on free atoms' orbitals, made orthogonal by Löwdin's method, and our own script averages over energy, so counts and shares are approximate.", "A shell's centre is the mean energy of the middle 80% of its filled states, over all its element's atoms, and its marks are the means around their 10% and 90% points. Its count includes its share of the bonds, so a formally empty shell has one too.", "Energies are from the Fermi level, and states are counted down to −12 eV, or −17 for In 5s and In 5p. A shell may have gaps between its marks, so its centre is a mean and needn't be a level. Weight in a distant band can pull a mark far out, and the centre too.", "Densities of states are of both spins, and are converged to about 5%, except beside narrow peaks and in dips. Those at the Fermi level are averaged over about 0.1 eV, so beside a steep edge they take in its tail.", "The rest of the states lies in shells that aren't named, such as most elements' outer s, or in no orbital, as between the atoms. Most metals' empty p shells aren't projected on, so their neighbours' counts and shares take in part of that weight.", "These states are calculated without spin–orbit coupling, which would split In 5p and Pt 5d.", "The remaining notes are on the crystal's structure and ground state.", "r²SCAN can give a metal moments that are too large, or that the real one lacks, and can choose the wrong order."], "caution": "The crystal's structure or ground state is in some doubt; see the notes after the results.", "structure": {"cell": {"a": 7.937}, "sites": [["Mn", "4a", 0, 0, 0], ["Pt", "24d", 0, 0.25, 0.25], ["In", "4b", 0.5, 0.5, 0.5]], "relaxed_in": "r²SCAN", "starting_structure": "a calculated one, made by putting other elements into a structure from the Materials Project or the Crystallography Open Database and relaxing it with the learned potential PET-OMat"}, "values": {"filled_shells": {"Mn 3d": {"electrons_per_atom": 5.4, "centre_eV": -2.86, "lower_mark_eV": -5.1, "upper_mark_eV": -1.0}, "Pt 5d": {"electrons_per_atom": 9.0, "centre_eV": -3.26, "lower_mark_eV": -5.6, "upper_mark_eV": -1.0}, "In 5s": {"electrons_per_atom": 1.1, "centre_eV": -6.74, "lower_mark_eV": -9.3, "upper_mark_eV": -0.5}, "In 5p": {"electrons_per_atom": 2.2, "centre_eV": -4.87, "lower_mark_eV": -7.3, "upper_mark_eV": -1.6}}, "states_at_the_fermi_level_per_eV_per_atom": 0.93, "mean_states_per_eV_per_atom_in_ranges_from_the_fermi_level": {"−1.5 to 0 eV": 0.99, "−0.3 to 0 eV": 0.89, "0 to 0.3 eV": 0.7, "0 to 1.5 eV": 0.3}, "shares_at_the_fermi_level_percent": {"Pt 5d": 79, "Mn 3d": 4, "In 5s": 3, "In 5p": 1, "the rest": 13}, "states_at_the_fermi_level_per_eV_per_atom_of_its_element": {"Mn 3d": 0.3, "Pt 5d": 0.98, "In 5s": 0.23, "In 5p": 0.096}}, "ground_state": {"method": "r²SCAN", "program": "our DFT code", "energy_above_hull_meV_per_atom": 22, "magnetic_order": "antiferromagnetic"}, "notes_on_the_results": {"notes": ["Within 1.5 eV of the Fermi level the density of states, per eV and atom and averaged over about 0.1 eV, is highest (1.37) at the lower end of that range. Within 1.5 eV of the Fermi level it is lowest (0.12) at +1.30 eV.", "The remaining notes are on the crystal's structure and ground state.", "Another structure of this formula, one from Alexandria in space group P4/mmm, lies 17 meV per atom below the crystal."]}, "run_times": {"this_property": ["Our DFT code, r²SCAN single point with density of states (16 atoms, 245 k-points, 1,296-point k-mesh for the density of states, spin-polarised): 96 s on 16 vCPUs (AMD EPYC)."]}}